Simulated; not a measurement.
{"formula": "Zr4N3", "space_group": "I4/mmm", "property": "orbital make-up of the electronic states", "method": {"name": "r²SCAN, with Löwdin's projections of the states", "program": "our DFT code", "known_error": "In our tests on 61 crystals, our DFT code and VASP agreed within 0.05 eV on a centre and 1 point on a share nine times in ten, but another choice of orbitals often changes a share by 10 to 60% of itself, and typically moves a centre by 0.1 eV, or by 0.3 for an early metal's d and 0.7 for a metal's p."}, "notes": ["Our DFT code projects the states on free atoms' orbitals, made orthogonal by Löwdin's method, and our own script averages over energy, so counts and shares are approximate.", "A shell's centre is the mean energy of the middle 80% of its filled states, over all its element's atoms, and its marks are the means around their 10% and 90% points. Its count includes its share of the bonds, so a formally empty shell has one too.", "What a shell has below the lowest energy that is counted, as in the 2s bands of N, O and F, is left out, so its count can be short.", "Energies are from the Fermi level, and states are counted down to −12 eV. A shell may have gaps between its marks, so its centre is a mean and needn't be a level. Weight in a distant band can pull a mark far out, and the centre too.", "Densities of states are of both spins, and are converged to about 5%, except beside narrow peaks and in dips. Those at the Fermi level are averaged over about 0.1 eV, so beside a steep edge they take in its tail.", "The rest of the states lies in shells that aren't named, such as most elements' outer s, or in no orbital, as between the atoms. Most metals' empty p shells aren't projected on, so their neighbours' counts and shares take in part of that weight."], "caution": "The crystal's structure or ground state is in some doubt; see the notes after the results.", "values": {"filled_shells": {"Zr 4d": {"electrons_per_atom": 2.6, "centre_eV": -2.98, "lower_mark_eV": -5.9, "upper_mark_eV": -0.3}, "N 2p": {"electrons_per_atom": 4.1, "centre_eV": -4.96, "lower_mark_eV": -6.3, "upper_mark_eV": -3.5}}, "states_at_the_fermi_level_per_eV_per_atom": 0.48, "mean_states_per_eV_per_atom_in_ranges_from_the_fermi_level": {"−1.5 to 0 eV": 0.43, "−0.3 to 0 eV": 0.55, "0 to 0.3 eV": 0.42, "0 to 1.5 eV": 0.41}, "shares_at_the_fermi_level_percent": {"Zr 4d": 84, "N 2p": 10, "the rest": 6}, "states_at_the_fermi_level_per_eV_per_atom_of_its_element": {"Zr 4d": 0.7, "N 2p": 0.11}}, "structure": {"cell": {"a": 4.579, "c": 9.251}, "sites": [["Zr", "4c", 0, 0.5, 0], ["Zr", "4e", 0, 0, 0.2371], ["N", "2a", 0, 0, 0], ["N", "4d", 0, 0.5, 0.25]], "relaxed_in": "r²SCAN", "starting_structure": "a calculated one from the Alexandria database"}, "ground_state": {"method": "r²SCAN", "program": "our DFT code", "energy_above_hull_meV_per_atom": 30, "magnetic_order": "none"}, "notes_on_the_results": {"notes": ["Within 1.5 eV of the Fermi level the density of states, per eV and atom and averaged over about 0.1 eV, is highest (0.60) at −0.25 eV. Within 1.5 eV of the Fermi level it is lowest (0.27) at −0.65 eV.", "The remaining notes are on the crystal's structure and ground state.", "Another structure of this formula, one from OQMD in space group C2/m, lies 28 meV per atom below the crystal."]}, "run_times": {"this_property": ["Our DFT code, r²SCAN single point with density of states (7 atoms, 9×9×9 k-mesh, 16×16×16 k-mesh for the density of states): 10 s on 16 vCPUs (AMD EPYC)."]}}